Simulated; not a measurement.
{"material": "amorphous In₅₀Zn₂₂Sn₂₀Ga₈ oxide", "family": "amorphous oxide semiconductors", "design": {"base": "In", "second": "Ga", "second_percent": 8, "third": "Sn", "third_percent": 20, "fourth": "Zn", "fourth_percent": 22}, "nominal_atomic_percent": {"Ga": 3.21, "In": 20.08, "O": 59.84, "Sn": 8.03, "Zn": 8.84}, "method": "One cell of this glass, which learned potentials quenched from the melt and DFT then relaxed. One cell's values scatter about the glass's. Springs kept the hot anions from pairing. So fast a quench leaves more disorder than a real glass has, and the composition may really crystallise or unmix. VASP then calculated the cells in r²SCAN+rVV10 at one k-point, without spin. A cell counts as relaxed if no force is over 0.15 eV/Å. A learned potential proposes how the ions follow a strain or a field, and directions in which it slides are pinned. That can leave one cell's modulus a fifth too high. The moduli are Voigt's averages, an upper bound. Neighbours are counted within 1.32 times the cation's usual distance to its three nearest anions, and their means are over the cations. The mean bond length averages each kind of bond's median. The formation energy is from the elements' crystals and molecules, whose runs had their own cutoff and k-meshes, with no correction. The electrons' responses are plain r²SCAN's. The spectrum is of independent electrons on a finer mesh, with the empty bands raised by HSE06's shift. Tauc's line is fitted where α is 30,000 to 200,000 per cm, and no gap is given where it ends well below the cells' lowest transitions. The index is at 633 nm, from ε∞ in a finite field, with that spectrum's dispersion.", "check_against_measurements": {"summary": "Against measurements on dense films and bulk glasses of oxides and oxynitrides, this method's mean error, and its root-mean-square error in a change, were: density 1% low and 5% (45 cases); Young's modulus 18% low and 21% (29 cases); index 1% high and 3% (34 cases); dielectric constant κ 3% low and 37% (76 cases); Tauc gap 13% low and 23% (31 cases, and 1 with no value). Over amorphous materials of all sorts, they were 1% high and 2% for 50 bond lengths, and 1% high and 13% for 53 coordination numbers. No formation energy or thermal conductivity was compared.", "properties": {"density": {"bar": "met", "least_change_taken_as_resolved": "12%"}, "Young's modulus": {"bar": "missed, with an error in a change of 21% (23% among films), against a bar of 11% and 64% for predicting no change", "least_change_taken_as_resolved": "26%"}, "refractive index": {"bar": "missed, with an error in a change of 4.1% among films, against a bar of 3.5% and 19% for predicting no change", "least_change_taken_as_resolved": "7%"}, "dielectric constant κ": {"bar": "missed, with an error in a change of 37% (45% among films), against a bar of 15% and 90% for predicting no change", "least_change_taken_as_resolved": "57%"}, "mean bond length": {"bar": "missed, with an error in a change of 2.7% among films, against a bar of 2% and 22% for predicting no change", "least_change_taken_as_resolved": "4%"}, "mean coordination number": {"bar": "missed, with an error in a change of 13% (15% among films), against a bar of 10% and 69% for predicting no change", "least_change_taken_as_resolved": "17%"}}}, "atoms_in_the_cell": {"Ga": 3, "In": 21, "O": 61, "Sn": 8, "Zn": 9}, "density_g_per_cm3": 6.446, "youngs_modulus_gpa": 106.492, "mean_coordination": 5.195, "mean_bond_length_angstrom": 2.087, "formation_energy_ev_per_atom": -1.758, "bulk_modulus_gpa": 99.368, "shear_modulus_gpa": 40.296, "failures": [], "structure_from_the_learned_potential": {"cubic_cell_side_angstrom": 11.001, "positions_angstrom": {"Ga": [[8.464, 7.297, 10.687], [1.687, 7.592, 6.489], [5.263, 7.075, 3.365]], "In": [[6.934, 9.761, 0.066], [10.724, 1.616, 7.14], [3.631, 4.101, 0.752], [9.82, 7.423, 5.404], [0.483, 0.187, 3.978], [5.959, 10.553, 2.941], [5.936, 7.461, 8.182], [8.971, 3.178, 10.427], [0.325, 3.154, 1.872], [1.72, 8.933, 9.358], [6.191, 3.73, 8.512], [1.171, 2.935, 9.53], [4.012, 7.992, 0.589], [0.339, 6.033, 0.458], [10.733, 0.398, 10.985], [3.49, 2.091, 3.275], [6.187, 2.06, 0.324], [3.949, 4.805, 5.969], [1.847, 6.22, 3.308], [0.699, 4.598, 6.232], [9.564, 8.729, 2.599]], "O": [[4.115, 0.141, 5.984], [8.598, 8.71, 6.557], [5.414, 0.122, 10.207], [6.662, 7.288, 10.225], [9.421, 7.399, 9.156], [8.611, 8.769, 0.78], [2.754, 4.151, 9.845], [0.87, 7.092, 4.946], [7.135, 0.528, 1.376], [2.611, 9.598, 0.379], [1.834, 9.56, 3.757], [1.523, 2.917, 7.472], [6.066, 3.695, 6.387], [2.178, 4.719, 4.765], [7.38, 1.952, 9.539], [7.517, 3.688, 1.386], [9.612, 10.931, 7.156], [3.79, 2.693, 5.377], [3.956, 0.073, 3.158], [5.497, 3.876, 10.534], [3.826, 7.967, 9.163], [7.904, 10.093, 3.533], [4.174, 6.049, 0.025], [5.811, 9.512, 7.865], [5.269, 1.715, 7.9], [5.32, 8.816, 4.134], [10.207, 9.445, 4.534], [1.432, 1.875, 3.038], [8.012, 4.605, 9.261], [0.604, 8.589, 7.584], [4.098, 1.841, 0.882], [1.736, 4.804, 1.673], [3.549, 7.252, 2.593], [1.576, 6.931, 10.095], [2.251, 5.94, 7.273], [6.078, 1.656, 3.899], [10.904, 4.046, 10.849], [10.055, 3.293, 6.193], [5.499, 9.133, 1.357], [9.46, 1.171, 4.255], [10.249, 5.965, 6.773], [6.483, 6.228, 2.157], [1.623, 1.398, 10.924], [4.438, 3.827, 2.646], [8.863, 7.002, 3.605], [9.204, 5.997, 0.756], [9.734, 1.871, 1.075], [7.285, 6.383, 7.083], [5.183, 6.013, 4.851], [7.171, 0.573, 6.38], [10.37, 1.852, 9.264], [0.508, 7.479, 2.003], [10.805, 10.42, 1.932], [10.073, 4.294, 3.059], [3.224, 8.57, 6.279], [7.647, 4.314, 4.142], [8.057, 10.14, 9.324], [1.098, 0.637, 5.892], [10.859, 9.762, 9.831], [4.789, 5.468, 8.022], [2.763, 10.774, 8.852]], "Sn": [[8.376, 5.347, 2.512], [3.395, 0.39, 10.673], [3.58, 9.685, 4.629], [3.162, 5.998, 9.15], [6.657, 0.297, 8.414], [9.667, 9.212, 8.265], [8.636, 10.473, 5.408], [5.572, 1.758, 5.853]], "Zn": [[8.874, 5.793, 8.044], [8.718, 0.85, 2.472], [9.249, 3.155, 4.5], [6.279, 3.431, 3.042], [6.158, 5.599, 0.264], [6.881, 5.341, 5.589], [2.637, 1.536, 6.47], [1.45, 9.207, 1.921], [3.968, 9.896, 7.608]]}}, "structure_relaxed_by_dft": {"cubic_cell_side_angstrom": 10.977, "positions_angstrom": {"Ga": [[8.438, 7.291, 10.667], [1.666, 7.565, 6.453], [5.26, 7.073, 3.351]], "In": [[6.914, 9.737, 0.068], [10.721, 1.609, 7.112], [3.62, 4.104, 0.746], [9.753, 7.389, 5.435], [0.479, 0.166, 3.989], [5.942, 10.552, 2.945], [5.968, 7.434, 8.132], [8.928, 3.175, 10.431], [0.328, 3.143, 1.849], [1.714, 8.918, 9.323], [6.186, 3.73, 8.489], [1.15, 2.938, 9.503], [4.019, 7.984, 0.583], [0.332, 6.027, 0.436], [10.676, 0.396, 10.962], [3.436, 2.122, 3.301], [6.153, 2.052, 0.321], [3.942, 4.801, 5.948], [1.832, 6.211, 3.287], [0.714, 4.583, 6.19], [9.552, 8.695, 2.605]], "O": [[4.136, 0.125, 5.991], [8.531, 8.697, 6.567], [5.384, 0.113, 10.183], [6.629, 7.303, 10.2], [9.402, 7.392, 9.137], [8.6, 8.766, 0.785], [2.734, 4.15, 9.814], [0.824, 7.021, 4.929], [7.113, 0.531, 1.366], [2.608, 9.583, 0.364], [1.823, 9.506, 3.754], [1.536, 2.908, 7.451], [6.097, 3.676, 6.375], [2.192, 4.689, 4.716], [7.355, 1.959, 9.51], [7.501, 3.686, 1.361], [9.608, 10.907, 7.133], [3.791, 2.687, 5.39], [3.93, 0.105, 3.162], [5.47, 3.862, 10.499], [3.796, 7.981, 9.11], [7.885, 10.063, 3.526], [4.163, 6.048, 0.008], [5.82, 9.48, 7.855], [5.229, 1.717, 7.892], [5.311, 8.814, 4.134], [10.18, 9.398, 4.556], [1.397, 1.871, 3.051], [7.97, 4.627, 9.29], [0.587, 8.574, 7.55], [4.068, 1.848, 0.875], [1.735, 4.792, 1.654], [3.538, 7.242, 2.577], [1.552, 6.91, 10.033], [2.263, 5.909, 7.233], [6.112, 1.625, 3.904], [10.858, 4.053, 10.808], [10.045, 3.288, 6.17], [5.486, 9.126, 1.375], [9.447, 1.156, 4.265], [10.261, 5.942, 6.8], [6.478, 6.231, 2.134], [1.591, 1.406, 10.915], [4.437, 3.82, 2.643], [8.831, 6.977, 3.614], [9.179, 5.991, 0.762], [9.697, 1.873, 1.083], [7.324, 6.353, 7.052], [5.186, 6.005, 4.844], [7.163, 0.576, 6.389], [10.325, 1.853, 9.237], [0.496, 7.465, 1.982], [10.773, 10.402, 1.944], [10.069, 4.296, 3.044], [3.215, 8.534, 6.251], [7.639, 4.28, 4.116], [8.057, 10.144, 9.318], [1.139, 0.624, 5.884], [10.843, 9.743, 9.811], [4.801, 5.471, 7.998], [2.748, 10.786, 8.806]], "Sn": [[8.36, 5.334, 2.508], [3.366, 0.407, 10.638], [3.565, 9.681, 4.623], [3.16, 5.991, 9.114], [6.634, 0.302, 8.406], [9.639, 9.206, 8.252], [8.605, 10.445, 5.402], [5.574, 1.755, 5.845]], "Zn": [[8.889, 5.749, 8.058], [8.705, 0.824, 2.471], [9.238, 3.133, 4.476], [6.273, 3.385, 3.025], [6.16, 5.575, 0.251], [6.895, 5.321, 5.56], [2.681, 1.494, 6.551], [1.455, 9.191, 1.906], [3.964, 9.815, 7.612]]}}, "run_times": ["melt and quench on the learned potential PET-MAD-S 1.6 (with VASP's single points, to correct its pressure), 6 runs (95 to 102 atoms): 2,675 to 15,343 s each on 16 vCPUs (AMD EPYC, Intel Xeon).", "r²SCAN+rVV10 relaxation in VASP, 6 runs (95 to 102 atoms): 1,043 to 8,676 s each on 16 vCPUs (AMD EPYC, Intel Xeon).", "r²SCAN response to a field in VASP, 4 runs (97 to 102 atoms): 1,716 to 2,074 s each on 16 vCPUs (AMD EPYC, Intel Xeon).", "r²SCAN+rVV10 force constants in VASP, 4 runs (97 to 102 atoms): 1,753 to 2,282 s each on 16 vCPUs (AMD EPYC, Intel Xeon).", "r²SCAN+rVV10 elastic constants in VASP, 6 runs (95 to 102 atoms): 1,992 to 3,330 s each on 16 vCPUs (AMD EPYC, Intel Xeon).", "HSE06 levels in VASP, 4 runs (97 to 102 atoms): 180 to 339 s each on 16 vCPUs (AMD EPYC, Intel Xeon).", "r²SCAN optical spectrum in VASP, 4 runs (97 to 102 atoms): 1,172 to 2,088 s each on 16 vCPUs (AMD EPYC, Intel Xeon)."]}